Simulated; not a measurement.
{"formula": "CsCdMoF6", "space_group": "Imma", "property": "magnetic ground state among collinear orders", "method": {"name": "r²SCAN+U (U = 2.7 eV on Mo)", "program": "dft", "known_error": "On oxides and halides with a U in our tests, it told rightly whether a magnet has a net moment or is an antiferromagnet in 158 of 184, missed measured ordered moments by 0.3 μB on average, and gave an order to 10 of 11 that really have none. Its competing phases and elements may have used any of our builds. Put on one zero, their energies agreed within 0.13 meV per atom in nine of ten, but about one magnetic run in fifty ended in another state."}, "notes": ["The moments are spins alone, and a site's is that within a sphere whose radius is about 0.4 of its atom's shortest bond. That holds only a third to three quarters of a 4d or 5d ion's spin.", "A label such as F3 counts that element's sites, in the structure's order.", "The gap in r²SCAN+U may be too narrow, but a U on Mo or W can also open a gap in a crystal that is really a metal."], "caution": "Some of these results are doubtful; see the notes after them.", "structure": {"cell": {"a": 7.802, "b": 7.828, "c": 11.139}, "sites": [["Cs", "4e", 0, 0.25, 0.6156], ["Cd", "4c", 0.25, 0.25, 0.25], ["Mo", "4a", 0, 0, 0], ["F", "4e", 0, 0.25, 0.3366], ["F", "4e", 0, 0.25, 0.9381], ["F", "16j", 0.1918, 0.0355, 0.1234]], "relaxed_in": "r²SCAN+U (U = 2.7 eV on Mo)", "starting_structure": "a calculated one from the Alexandria database"}, "values": {"magnetic_order": "antiferromagnetic", "kind_of_order_is_decided_in_this_method": true, "net_moment_μB_per_formula_unit": 0.0, "site_moments_μB": {"Mo": [1.73, -1.73], "F3": [0.03, -0.03]}, "list_of_orders": [{"order": "spins opposed in all of the Mo–Mo pairs at 3.91 Å and none at 6.80 Å", "energy_meV_per_magnetic_atom": -0.9}, {"order": "spins opposed in all of the Mo–Mo pairs at 3.91 Å and half at 6.80 Å", "energy_meV_per_magnetic_atom": -0.9}, {"order": "the ground state's order (spins opposed in all of the Mo–Mo pairs at 3.91 Å and all at 6.80 Å)", "energy_meV_per_magnetic_atom": -0.9}, {"order": "spins opposed in half of the Mo–Mo pairs at 3.91 Å and half at 6.80 Å", "energy_meV_per_magnetic_atom": -0.4}, {"order": "parallel spins", "energy_meV_per_magnetic_atom": 0}]}, "ground_state": {"method": "r²SCAN+U", "program": "dft", "energy_above_hull_meV_per_atom": 18}, "notes_on_the_results": {"notes": ["By their coarse meshes of k-points, the list's energies can be several meV off.", "The lowest orders that were compared lie within 1 meV per magnetic atom of each other, so in this method the crystal would order only below about 10 K, if at all, unless other pairs of spins couple more strongly.", "Spins are opposed in all of the Mo–Mo pairs at 3.91 Å. The spins form alternating (011) layers, 3.2 Å apart. The pairs that F bridges at over 140° are Mo–F–Mo at 3.91 Å (141°), all opposed.", "This is the lowest state found from eight collinear starts. The list's distances and energies, per Mo, are from rougher runs with fewer k-points, on the structure relaxed from parallel spins. With the full k-points, and relaxed only where that promised a gain, this state lies 0.9 meV per Mo below parallel spins. Relaxing this order promised next to no gain, so its structure is the one to which the parallel start relaxed. The order that is lowest in the list has no final run to set against this one, so the pattern of the opposed spins is in doubt. The list leaves out further states, from 0.0 up."]}}